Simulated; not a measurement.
{"formula": "Y3Sc2Al3O12", "space_group": "Ia-3d", "property": "an insulator's quasiparticle gap, as photoemission measures it", "method": {"name": "a repeat of G₀W₀, starting from the crystal as relaxed in r²SCAN", "program": "VASP 6.6.1", "settings": {"start": "r²SCAN"}, "as_run": ["VASP couldn't repeat G₀W₀ from r²SCAN. Its runs for the basis gave no result. GW on this cell needed more memory than we give it."], "the_first_calculation_in_general": "One step of many-body perturbation theory corrects a starting functional's band edges for screened exchange and correlation. Excitons, phonons and spin–orbit coupling, which usually lower absorption edges, are left out. Started from r²SCAN it averaged 0.1 eV above 24 simple solids' measured gaps, and started from HSE06 0.3, scattering by 0.2. From r²SCAN, shallow filled d levels left gaps too narrow, by 1.4 eV in CuCl and 0.5 in ZnO, probably partly because our basis is incomplete. Our DFT code calculates the quasiparticle levels. Our own scripts extrapolate them in plane waves and k-points, interpolate the corrections onto the crystal's denser bands, and for heavy atoms may estimate spin–orbit coupling from its effect in r²SCAN."}, "values": {}, "structure": {"cell": {"a": 12.333}, "sites": [["Y", "24c", 0.125, 0, 0.25], ["Sc", "16a", 0, 0, 0], ["Al", "24d", 0.375, 0, 0.25], ["O", "96h", 0.0315, 0.0568, 0.6568]], "relaxed_in": "r²SCAN", "starting_structure": "a calculated one from the Materials Project"}, "notes_on_the_results": {"notes": ["VASP couldn't repeat G₀W₀ from r²SCAN. Its runs for the basis gave no result. GW on this cell needed more memory than we give it.", "On its main run's k-points VASP gives 6.50 eV and our DFT code 6.52. VASP's figure is set aside, since the two codes' PAW files differ in so small a basis."]}, "run_times": {"this_calculation": ["VASP, G₀W₀@r²SCAN quasiparticle energies with their ground state (80 atoms, 1 k-point, 2,400 bands, 100 eV screening cutoff): 34 min on 60 vCPUs (Intel Xeon).", "VASP, G₀W₀@r²SCAN quasiparticle energies with their ground state, out of memory (80 atoms, 1 k-point, 165 eV screening cutoff): 13 min on 60 vCPUs (Intel Xeon).", "Together these used 47 vCPU-hours."]}}